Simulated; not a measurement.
{"formula": "Ba3NiRu2O9", "space_group": "P6_3/mmc", "property": "lattice thermal conductivity", "of": {"temperature_K": 600}, "method": {"name": "the phonons' Boltzmann equation with three-phonon, four-phonon and isotope scattering but none by spins, and wave-like tunnelling between branches, on forces from r²SCAN+U", "program": "The DFT code, phono3py 4.13 and FourPhonon 1.3, with our own scripts for the force constants", "known_error": "In our test of r²SCAN near 300 K on 7 crystals with such strongly damped phonons, it was typically a factor of 1.4 from the measured value, and mostly too low. None of those was a metal or a magnet, or held hydrogen."}, "notes": ["The crystal is taken as perfectly ordered, and any mixing of its elements on one kind of site, as in a solid solution, would usually lower the conductivity, and greatly if their masses differ widely.", "The conductivity is a mean over directions, for the perfect lattice as it is at 0 K, whether or not that survives to this temperature.", "The force constants were fitted to the forces in 22 randomly displaced supercells, with Born charges found by perturbation theory with PBEsol+U, on the crystal as relaxed in that, with a U of 6.2 eV on Ni and 3.5 eV on Ru.", "The strongest bonds set the cubic forces' share, which says little of a loosely held atom.", "The carriers' medians are weighted by the heat that each mode carries, and that of the free path needn't be the product of the other two. These medians follow whichever modes still carry the heat, so more scattering can raise them.", "Branches are counted from the lowest at each wavevector.", "The phonons' mesh has 147 wavevectors, and a listed mode's share of the heat is that of all its equivalent wavevectors together. The modes nearest Γ also stand for the longer waves that the mesh misses, so their shares, and those of the lowest frequencies, depend on the mesh.", "Tunnelling between branches is in the conductivity, and is left out of the shares of the heat and of the medians.", "The grains' walls are taken to scatter every phonon. The values by axis within one grain have the bulk crystal's tunnelling.", "An element's sites are numbered in the order in which the structure lists them.", "The heat capacity and the diffusivity too are the vibrations' alone.", "Wavevectors q are in the reciprocal axes of the conventional cell.", "The remaining notes are on the crystal's structure and ground state.", "A non-collinear magnetic order, of which none was calculated, may be lower.", "r²SCAN+U can choose the wrong magnetic order, or give one to a crystal that really has none."], "caution": "Some of these results are doubtful; see the notes after them.", "structure": {"cell": {"a": 5.757, "c": 14.155}, "sites": [["Ba", "2b", 0, 0, 0.25], ["Ba", "4f", "1/3", "2/3", 0.0889], ["Ni", "2a", 0, 0, 0], ["Ru", "4f", "1/3", "2/3", 0.6538], ["O", "6h", 0.5163, 0.0326, 0.25], ["O", "12k", 0.1708, 0.3416, 0.5832]], "relaxed_in": "r²SCAN+U (U = 2.4 eV on Ni)", "starting_structure": "a calculated one from the Materials Project"}, "values": {"conductivity_W_per_m_K": 2.0, "conductivity_by_axis_W_per_m_K": {"a": 2.0, "b": 2.0, "c": 2.0}, "isotopically_pure_conductivity_W_per_m_K": 2.0, "conductivity_in_100_nm_grains_W_per_m_K": 1.8, "conductivity_by_axis_within_one_100_nm_grain_W_per_m_K": {"a": 1.8, "b": 1.8, "c": 1.7}, "frequency_below_which_heat_is_carried_in_100_nm_grains_cm-1": {"50%": 65, "90%": 227}, "percent_of_heat_by_the_lowest_three_branches_in_100_nm_grains": 45, "lattice_thermal_diffusivity_mm2_per_s": 0.7, "isochoric_heat_capacity_MJ_per_m3_K": 2.88, "heat_carriers": {"median_free_path_nm": 11, "median_speed_km_per_s": 2.7, "median_lifetime_ps": 4.0, "percent_of_heat_capacity_that_carries_half_the_heat": 0.67}, "frequency_below_which_heat_is_carried_cm-1": {"50%": 59, "90%": 200}, "percent_of_heat_by_frequency_cm-1": {"0 to 50": 29, "50 to 100": 46, "100 to 150": 10, "150 to 200": 5, "200 to 250": 3, "250 to 300": 1, "300 to 350": 1, "350 to 400": 0, "over 400": 5}, "percent_of_heat_by_branch": {"1": 15, "2": 20, "3": 14, "4": 4, "5": 14, "6": 1, "7 to 90": 33}, "modes_that_carry_the_most_heat": [{"branch": 3, "at": "q = (1/7, 0, 0)", "equivalent_wavevectors": 6, "frequency_cm-1": 53, "speed_km_per_s": 5.3, "lifetime_ps": 7.3, "percent_of_heat": 10.4}, {"branch": 5, "at": "q = (1/7, 0, 1/3)", "equivalent_wavevectors": 12, "frequency_cm-1": 65, "speed_km_per_s": 4.7, "lifetime_ps": 4.2, "percent_of_heat": 8.0}, {"branch": 2, "at": "q = (1/7, 0, 1/3)", "equivalent_wavevectors": 12, "frequency_cm-1": 39, "speed_km_per_s": 2.9, "lifetime_ps": 9.9, "percent_of_heat": 7.2}, {"branch": 5, "at": "q = (0, 0, 1/3)", "equivalent_wavevectors": 2, "frequency_cm-1": 45, "speed_km_per_s": 5.4, "lifetime_ps": 12, "percent_of_heat": 5.3}, {"branch": 2, "at": "q = (1/7, 0, 0)", "equivalent_wavevectors": 6, "frequency_cm-1": 30, "speed_km_per_s": 3.0, "lifetime_ps": 10, "percent_of_heat": 4.6}, {"branch": 1, "at": "q = (1/7, 0, 1/3)", "equivalent_wavevectors": 12, "frequency_cm-1": 36, "speed_km_per_s": 2.8, "lifetime_ps": 6.2, "percent_of_heat": 4.1}, {"branch": 1, "at": "q = (1/7, 0, 0)", "equivalent_wavevectors": 6, "frequency_cm-1": 27, "speed_km_per_s": 2.7, "lifetime_ps": 8.5, "percent_of_heat": 3.1}, {"branch": 7, "at": "q = (1/7, 1/7, 0)", "equivalent_wavevectors": 6, "frequency_cm-1": 87, "speed_km_per_s": 4.2, "lifetime_ps": 3.2, "percent_of_heat": 2.1}], "heat_capacity_weighted_anharmonic_linewidth_percent_of_frequency": 4.2, "cubic_forces_at_classical_thermal_displacements_percent_of_harmonic": 24, "four_phonon_percent_of_heat_carrying_phonons_scattering": 13, "tunnelling_percent_of_conductivity": 22}, "ground_state": {"method": "r²SCAN+U", "program": "dft", "energy_above_hull_meV_per_atom": 0, "magnetic_order": "antiferromagnetic"}, "notes_on_the_results": {"notes": ["The forces are those of the antiferromagnetic state that was calculated, at 0 K. Its spins then have less symmetry than the crystal, so the fit averages the force constants over their domains, and misses the harmonic forces by 3.0%. Heat that the spins carry is left out, and so is their scattering of phonons. That scattering would lower the lattice's part, above all where the spins are disordered. In our test at 300 K, MnF₂, MnO and MnTe, and NiO and Fe₂O₃ with a U, came out at 0.7 to 1.4 times their measured conductivities, but Cr₂O₃ at 3.4 times.", "The conductivity would be 13% higher without four-phonon scattering, and unchanged in the relaxation-time approximation.", "Our own correction for the longest sound waves, which phono3py's mesh samples poorly, gives 14% of the conductivity.", "Tunnelling isn't calculated again for the mean values without four-phonon scattering, with one isotope of each element and in grains, but is held at 0.45 W/(m K).", "By the fitted force constants, the lowest optical mode at Γ is 60 cm⁻¹, moving the atoms mostly perpendicular to c, with 55% of its kinetic energy on Ba (55% on Ba2), 19% on O (18% on O2), 15% on Ru and 10% on Ni; and the lowest mode of the waves that double the cell, at A, is 33 cm⁻¹, moving the atoms mostly perpendicular to c, with 53% of its kinetic energy on Ba (37% on Ba2 and 16% on Ba1), 22% on Ru and 17% on O (12% on O2). Under 40 cm⁻¹ the fit can be off by tens of cm⁻¹, and can hide a weak instability.", "At 600 K its phonons are strongly damped. Heat then also shifts their frequencies, which is left out, and can change the value by a third or more.", "A separate calculation of its harmonic spectrum, by frozen waves, found no imaginary mode at its own wavevectors.", "The remaining notes are on the crystal's structure and ground state.", "In its magnetic order, a distortion shifts atoms by up to 0.05 Å, which is averaged out in the structure that is given.", "The crystal has moments on Ru, which has no U, and in our tests on such compounds the gap in r²SCAN+U was typically a third of HSE06's.", "The ground state leaves out spin–orbit coupling, which is strong on Ru, and can change or remove the moments, and with them the order and any gap."]}, "run_times": {"this_property": ["Drawing of randomly displaced supercells: 4 s on 4 vCPUs (AMD EPYC).", "r²SCAN+U single point, 22 runs (spin-polarised): from 2.4 min (240 atoms, 2 k-points) to 8.0 min (300 atoms, 2 k-points) on 16 vCPUs, summing to 1.7 h.", "r²SCAN+U single point, 4 runs (300 atoms, 2×2×2 k-mesh, spin-polarised): 8.0 to 9.5 min each on 32 vCPUs (AMD EPYC), summing to 35 min.", "PBEsol+U single point (60 atoms, 12 k-points, spin-polarised): 59 s on 4 vCPUs (AMD EPYC).", "PBEsol+U single point (60 atoms, 48 k-points, spin-polarised): 43 s on 16 vCPUs (AMD EPYC).", "PBEsol+U relaxation (60 atoms, 12 k-points, spin-polarised, 7 steps): 37 s on 16 vCPUs (AMD EPYC).", "PBEsol+U single point with band energies, 2 runs (60 atoms, 48 k-points, spin-polarised): 63 s (bands at 22 k-points) and 90 s (bands at 40 k-points) on 16 vCPUs (AMD EPYC).", "PBEsol+U DFPT permittivity and Born charges with their ground state (60 atoms, 36 k-points, 144-point k-mesh for the field's response in a reduced basis, spin-polarised): 50 min on 32 vCPUs (Intel Xeon).", "phono3py and FourPhonon, phonon Boltzmann transport with three-phonon scattering and randomly sampled four-phonon processes, after a fit of force constants to given forces (30 atoms, 147 three-phonon q-points): 3.2 min on 16 vCPUs (AMD EPYC).", "Together these used 75 vCPU-hours."]}}